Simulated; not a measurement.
{"formula": "LaMg3Cu", "space_group": "P2_1/m", "property": "optical response and colour of a metal", "method": {"name": "r²SCAN", "program": "dft", "known_error": "In our tests on 21 metals, its reflectance near 633 nm missed the measured one by 4 percentage points in the median, but by 19 to 28 in copper, TiN and AuAl₂, and in an earlier test by 38 in VN."}, "notes": ["The spectrum is that of independent particles, without local fields or spin–orbit coupling. The free electrons' damping isn't calculated, but taken as 0.1 eV. The transitions between bands are smeared by 0.1 eV, and their lifetimes, which would smooth peaks and dips, are left out.", "A reflectance is a flat surface's at normal incidence, and the colour is that of its mirror reflection in daylight. They and ε are means over polarisations. The film is free-standing and has that mean ε, and the sunlight is AM1.5G. The sphere is far smaller than the wavelength, and a value for a range is a mean over photon energy.", "r²SCAN puts the filled d bands of Cu too high, so any transitions from them begin too low, in a true metal by some tenths of an eV. r²SCAN misplaces the f levels of La, so the transitions from or to them are unreliable.", "The lowest plasmon is taken as the first energy at which ε₁ rises through zero with an ε₂ under 2, or under 5 if that zero is sharp. The strongest peak of energy loss can lie far higher. Over 8 eV ε₁ often grazes zero, so the plasmon can be many eV wide, and another zero could have counted. Its energy hasn't been tested against measurement."], "values": {"unscreened_plasma_energy_of_free_electrons_eV": 3.15, "least_unscreened_plasma_energy_over_polarisations_eV": 2.77, "polarisation_of_plasmon_and_onset": "in the direction in which the crystal conducts best", "lowest_plasmon_eV": 10.93, "interband_onset_eV": null, "reflectance_percent": {"450 nm": 64, "550 nm": 68, "633 nm": 69, "650 nm": 69}, "permittivity_at_633_nm": {"ε1": -13, "ε2": 18}, "interband_ε2": {"0.5 eV": 109, "0.75 eV": 69, "1 eV": 52, "1.25 eV": 35, "1.5 eV": 28, "2 eV": 17, "3 eV": 8.0, "5 eV": 3.5}, "plasmonic_quality_−ε1/ε2_at_633_nm": 0.7, "colour_CIELAB": {"L*": 86, "a*": -1, "b*": 4, "C*": 4}, "sunlight_absorbed_by_an_opaque_piece_percent": 30, "daylight_through_a_10_nm_film_percent": 26, "width_of_hyperbolic_range_eV": 0.0, "absorption_of_a_small_sphere_in_water_um2_per_um3": {"400 to 700 nm": 20, "700 to 1350 nm": 3.9}, "mean_interband_ε2_from_800_to_2500_nm": 54}, "structure": {"cell": {"a": 5.688, "b": 5.953, "c": 7.496, "beta": 111.8}, "sites": [["La", "2e", 0.0883, 0.25, 0.3782], ["Mg", "2e", 0.0447, 0.25, 0.8872], ["Mg", "4f", 0.4841, 0.5049, 0.1989], ["Cu", "2e", 0.6638, 0.25, 0.5367]], "relaxed_in": "r²SCAN", "starting_structure": "a calculated one from the Alexandria database"}, "ground_state": {"method": "r²SCAN", "program": "dft", "energy_above_hull_meV_per_atom": 51, "magnetic_order": "none"}, "notes_on_the_results": {"notes": ["The free electrons' plasma energy is 3.15 eV (3.3 along b, 3.3 at 29° from c and 2.8 at 51° from a). The plasmon is given for light polarised in the direction in which the crystal conducts best. With the transitions between bands, the lowest plasmon lies at 10.93 eV, where that polarisation's ε₁ rises through zero and ε₂, with the free electrons' part, is 0.36.", "For light polarised in the direction in which the crystal conducts best, the ε₂ of the transitions between bands is already over 1 at 0.3 eV, the lowest energy that is looked at, so no onset is given. A clear window, in which it stays under 1 just above the plasmon, is looked for only where the plasmon lies under 5 eV.", "At 633 nm, depending on the polarisation, the reflectance runs from 62 to 72%, a contrast of 10 points.", "The absorption of a small sphere of it in water has no strong, clear peak between 0.5 and 5 eV, but rises to 154 μm² per μm³ by 5 eV. The sphere's plasmon needs ε₁ near −3.5 and a small ε₂."]}, "run_times": {"this_property": ["r²SCAN single point with independent-particle optics (10 atoms, 252 k-points, 126-point k-mesh for the optics, 152 bands, k·p interpolation between the k-points): 40 s on 16 vCPUs (AMD EPYC)."]}}